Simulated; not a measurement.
{"formula": "PdSb2O6", "space_group": "P-31m", "property": "Bader charges", "method": {"name": "r²SCAN, with Bader's analysis of the density", "program": "our DFT code", "known_error": "In our tests on over 100 crystals, our DFT code's and VASP's mean charges of an element differed by 0.01 e in the median, and by about 0.3 e at most, in perchlorates, where our DFT code's match a calculation with all the electrons."}, "notes": ["A Bader charge is not an oxidation state: in a salt it's usually smaller, and in an alloy it also counts how the atoms share the space.", "Our own script averages the atoms' charges, and gives any maximum of the density on a bond between two like atoms of a non-metal or metalloid to those atoms.", "The values leave out spin–orbit coupling.", "The remaining notes are on the crystal's structure and ground state.", "r²SCAN can choose the wrong magnetic order, or give one to a crystal that really has none."], "caution": "The crystal's structure or ground state is in some doubt; see the notes after the results.", "values": {"mean_charges_e": {"Pd": 1.22, "Sb": 3.04, "O": -1.22}, "mean_basin_volumes_Å3": {"Pd": 15.1, "Sb": 9.1, "O": 12.9}}, "structure": {"cell": {"a": 5.254, "c": 4.631}, "sites": [["Pd", "1a", 0, 0, 0], ["Sb", "2d", "1/3", "2/3", 0.5], ["O", "6k", 0.3616, 0, 0.2691]], "relaxed_in": "r²SCAN", "starting_structure": "a calculated one, made by putting other elements into a structure from the Materials Project or the Crystallography Open Database and relaxing it with the learned potential PET-OMat"}, "ground_state": {"method": "r²SCAN", "program": "our DFT code", "energy_above_hull_meV_per_atom": 15, "magnetic_order": "antiferromagnetic"}, "notes_on_the_results": {"notes": ["The remaining notes are on the crystal's structure and ground state.", "The crystal lies 15 meV per atom above another structure of this formula, one built by analogy with a form of NiSb₂O₆, in space group P4_2/mnm.", "Without a U, the gap in r²SCAN of a compound with moments on an open d shell can be several times too narrow."]}, "run_times": {"this_property": ["Our DFT code, r²SCAN single point with Bader charges (18 atoms, 196 k-points, spin-polarised): 14 s on 16 vCPUs (AMD EPYC)."]}}